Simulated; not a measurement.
{"formula": "Pu2O(AsO4)2", "space_group": "C222_1", "property": "magnetic ground state among collinear orders", "method": {"name": "r²SCAN+U (U = 1 eV on Pu)", "program": "dft", "known_error": "Our tests don't give its error for the magnetic order of a compound of Np or Pu, and it can choose the wrong order, or give one to a crystal that really has none."}, "notes": ["The moments are spins alone, and a site's is that within a sphere whose radius is about 0.4 of its atom's shortest bond.", "A label such as O1 counts that element's sites, in the structure's order.", "The values with spin–orbit coupling rest on a further run, with no atom moved and the spins started along c. All the others leave it out. A small change in an actinide's spin doesn't show that the coupling matters little.", "The moments on plutonium are the spins alone, without the orbital moment, which opposes the spin and is usually as large or larger. The real moments on plutonium, and their order, may be quite different, or they may vanish."], "caution": "Some of these results are doubtful; see the notes after them.", "values": {"magnetic_order": "ferromagnetic", "kind_of_order_is_decided_in_this_method": false, "net_moment_μB_per_formula_unit": 8.0, "magnetisation_T": 0.44, "site_moments_μB": {"Pu": 3.42, "O1": -0.08}, "with_spin_orbit": {"sizes_of_spin_moments_μB": {"Pu": 3.27}, "net_spin_moment_μB_per_formula_unit": 7.69}, "without_it_on_the_same_k_points": {"sizes_of_spin_moments_μB": {"Pu": 3.42}, "net_spin_moment_μB_per_formula_unit": 8.0}}, "structure": {"cell": {"a": 7.127, "b": 9.325, "c": 12.853}, "sites": [["Pu", "8c", 0.237, 0.2026, 0.0645], ["As", "8c", 0.2317, 0.4008, 0.8559], ["O", "4a", 0.2596, 0, 0], ["O", "8c", 0.0633, 0.2977, 0.9138], ["O", "8c", 0.086, 0.1647, 0.4272], ["O", "8c", 0.1952, 0.4247, 0.1246], ["O", "8c", 0.2445, 0.13, 0.2292]], "relaxed_in": "r²SCAN+U (U = 1 eV on Pu)", "starting_structure": "a guess, made by putting other elements into another crystal's structure, and relaxing or resizing it with learned potentials"}, "ground_state": {"method": "r²SCAN+U", "program": "dft", "energy_above_hull_meV_per_atom": 0}, "notes_on_the_results": {"notes": ["By their coarse meshes of k-points, the list's energies can be several meV off.", "The crystal's relaxation began in space group Cmce with 26 atoms in the primitive cell, and didn't keep that symmetry.", "The magnetic order is undecided, since the lowest states are too close to rank with confidence. The values are for one of them. The pairs that O bridges at over 140° are Pu–O–Pu at 4.13 Å (171°).", "This is the lowest state found from 14 collinear starts. The list's distances and energies, per Pu, are from rougher runs with fewer k-points, on the structure relaxed from parallel spins. In the rougher runs, an opposed order at +1.1 meV per Pu has a gap in r²SCAN+U that is 0.16 eV wider than parallel spins'. The list leaves out further states, from +0.8 up.", "The electrons with a U may settle in several states, and this is the lowest that a search found in this cell. The orbitals with a U have less symmetry than the starting structure, and the atoms were free to follow. An order of f orbitals can distort a crystal far more here than it really does. A run that starts from free atoms' orbitals, with high parallel spins, ends instead in another insulating state. That lies 51 meV per atom above the lowest state that a search of the orbitals finds, with both on a starting guess that a learned potential had relaxed and DFT hadn't."]}}